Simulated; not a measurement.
{"property": "capture of carriers at a defect's level", "host": "wurtzite AlN", "formula": "AlN", "space_group": "P6_3mc", "defect": "Si on a site of Al next to an interstitial N", "symbol": "Si_Al–N_i", "level": "(+1/0)", "series": ["Capture at the levels of Si_Al–N_i in wurtzite AlN", "Capture at the (+1/0) level of Si_Al in wurtzite AlN, alone and with a neighbouring defect", "Capture at the (+1/0) level of N_i in wurtzite AlN, alone and with a neighbouring defect"], "method": "Every value is calculated by DFT, and not measured, in our plane-wave PAW DFT code. Each is under its method's name: the screened hybrid HSE06; DD-r²SCAN, which is r²SCAN with a share of 1/ε∞ = 0.236 of unscreened exact exchange; the middle-range hybrid HISS; or plain r²SCAN, whose gap is too narrow. The cell has 160 sites, on r²SCAN's lattice, with one mean-value k-point and smooth cutoffs centred on 480 eV (HSE06 and HISS) and 510 eV (DD-r²SCAN and r²SCAN). Each charge's start came from a search of many sites, shapes and spins in r²SCAN and HSE06, on an earlier build. HSE06 relaxed those starts. To find two states that a downhill path joins, one charge's structure is then given the other charge and relaxed. Each method relaxed both states at those spins, and followed each along the line through the minima, with closed shells kept unpolarised. Lower electronic states were searched for at both minima's structures, and not at the other points. The points take a looser SCF tolerance than the default, which moved a test's energy by under 0.2 meV. Where the carrier leaves its orbital on the defect, the difference of the two curves is extended as a straight line. Levels have Kumagai and Oba's correction (Phys. Rev. B 89, 195205), and count from that method's own band edges. The ions beyond the cell are added, as a second vibration that a point charge displaces, to the relaxation energies, Huang–Rhys factors, light, barriers and cross-sections. Cross-sections follow Alkauskas, Yan and Van de Walle (Phys. Rev. B 90, 075202), on each method's anharmonic curves. All take HSE06's electron–phonon coupling with the bands within 26 meV of the edge, uncorrected for the cell's charge, and a point charge's Sommerfeld factor at HSE06's harmonic mean mass. That analysis is by our own code. There is no spin–orbit coupling, dispersion term, vibrational entropy or narrowing of the gap by vibrations.", "lab_check": {"result": "This kind missed most of the marks that were set before it was compared with measurements. Only its levels passed. The figures are HSE06's, mostly for Si, Ge and GaN, and no gate oxide or silicon nitride was checked.", "levels": "Passed in HSE06 and DD-r²SCAN, and missed in the other two. 55 of 57 were found, and missed by 0.13 eV on average (10% of the gap), and by up to 0.67. DD-r²SCAN's missed by 0.13, HISS's by 0.18 and r²SCAN's by 0.28. Differences within a host missed by 0.14 eV, which is 90% of their mean size, though those over 0.2 eV had the right sign in 93% of pairs. The only three in oxides (Ga₂O₃ and ZnO) were all about 0.4 eV too shallow (34 to 71% of their depth). HSE06's gaps of GaN and AlN are 8% too narrow, and the other hybrids' 5 to 16% too wide. Oxides' gaps may be further off.", "relaxation_energies": "Missed. 20 were too large by 0.17 eV on average (53% of the measured mean), as an offset and not a factor, and the other hybrids' were larger still. In GaN about 0.07 eV of that comes from how the measured ones are defined. Changes within a host were good to 28%, and those over 0.1 eV had the right sign in 96% of pairs. Ten phonon energies were 37% too low, largely as they leave out the ions beyond the cell.", "light": "Missed. All 16 energies were too low, by 0.45 eV on average (17%; DD-r²SCAN's missed by 12% and HISS's by 11%) and by up to 1.3 in ZnO, though changes over 0.2 eV within a host all had the right sign. Ten widths in GaN were within 11% on average, but their order was unreliable.", "cross_sections": "Missed badly. 30 of 44 got a value. The 16 that release under three times their relaxation energy were off by a median factor of 10, and by up to 10⁵. The other 14 were off by a median factor of about 6,000, and by up to 10¹⁰ or more, nearly all too low, as were all 7 at attractive centres.", "barriers": "Missed. The cross-sections' own had a value for only 11, which missed by 0.02 eV on average, or as much as their size. Of the 16 classical barriers on the curves, 8 were under 0.1 eV, and the rest were 0.12 to 2.3 eV. So a high barrier or a small cross-section here doesn't show that the real capture is slow."}, "known_error": "A random sample, of 69 levels of 25 defects, was repeated in HSE06 in a cell about twice as large, at one k-point. In gaps over 2 eV the levels moved by 0.3% of the gap on average, the relaxation energies by 1.5% of their mean and the barriers by 5% of theirs. In narrower gaps those were 1.3%, 7% and 27%, the last mostly in a few cases. Cross-sections typically moved under twofold, but at worst by over 10⁵ (in Ge). By the later, fuller set of those repeats, about one in nine distances between the minima, and one in seven Huang–Rhys factors, moved by 10% or more. Searching 26 crossings in all coordinates changed their barriers by about 20% of their mean, and lowered 5 by over 0.1 eV. In a small cell, VASP's HSE06 repeated 172 sums of the two relaxation energies to 0.3% of their mean in the wider gaps, and to 0.5% in the narrower. In one more it ended in another electronic state, and was 55% higher. A barrier that rests on an extended curve is rough. Searching 61 defects again, with three times the random moves, found a lower state at 7 of their 183 stable charges (4%).", "definitions": "Q is the mass-weighted distance along the straight line from the higher charge's minimum (x = 0) to the lower's (x = 1). A charge's relaxation energy is its energy at the other's structure above its own minimum. Its phonon energy is from the cell's curvature along Q about that minimum, and its Huang–Rhys factor counts the phonons in its relaxation. A barrier on the curves is the least classical energy at which the two states meet, with the carrier at its band's edge. Tunnelling or a crossing off the line can make a real activation energy far lower, and a repulsive centre's field adds to it. Marcus's is (released − λ)²/4λ, for the mean relaxation energy λ, where the two are within twofold. A capture is inverted if it releases more than the final charge's relaxation energy. Light's energies are vertical ones, between the level and that band's edge. They're given where they lie in the gap and both charges keep the carrier on the defect, and don't show that it glows. A width is at half height, for a Gaussian. It takes one vibration along the line for all those in the cell, and so is narrower than they would give wherever soft and stiff ones both take part. A cross-section is for direct capture by many phonons alone, into one final structure, and is the coefficient over √(3kT/m), with the density-of-states mass. It leaves out capture through excited or hydrogen-like states, other vibrations, Auger capture and light, so a real one can be far larger. The carrier is taken to be in its band, though many oxides trap holes by themselves. A host's atom between the sites, with an empty site beside it, has sometimes just swung aside by about 1 Å, with its bonds whole. A small v is a vacancy.", "band_gap_eV": {"HSE06": 5.59, "DD-r²SCAN": 6.65, "HISS": 6.62, "r²SCAN": 4.91}, "level_above_valence_band_eV": {"HSE06": 1.74, "DD-r²SCAN": 2.23, "HISS": 2.18, "r²SCAN": 1.2}, "distance_between_the_minima_u½Å": {"HSE06": 1.1, "DD-r²SCAN": 1.12, "HISS": 1.13, "r²SCAN": 1.07}, "longest_move_of_an_atom_Å": {"HSE06": 0.1, "DD-r²SCAN": 0.1, "HISS": 0.11, "r²SCAN": 0.1}, "part_of_each_relaxation_energy_from_ions_beyond_the_cell_eV": 0.2, "states": [{"charge": 1, "net_spin_μB": 1, "structure_in_HSE06": "One Si lies 0.39 Å from a 4-fold site of Al, with 4 N at 1.70 to 1.76 Å. One N lies 0.88 Å from a 4-fold site of N, with 1 N at 1.34 Å, 1 Si at 1.70 Å and 3 Al at 2.17 to 2.23 Å. Those two atoms are 1.70 Å apart.", "relaxation_energy_eV": {"HSE06": 1.02, "DD-r²SCAN": 1.09, "HISS": 1.15, "r²SCAN": 0.91}, "phonon_energy_meV": {"HSE06": 77, "DD-r²SCAN": 79, "HISS": 80, "r²SCAN": 75}, "Huang_Rhys_factor": {"HSE06": 12.0, "DD-r²SCAN": 13.0, "HISS": 14.0, "r²SCAN": 11.0}}, {"charge": 0, "net_spin_μB": 0, "structure_in_HSE06": "One Si lies 0.34 Å from a 4-fold site of Al, with 4 N at 1.65 to 1.77 Å. One N lies 0.94 Å from a 4-fold site of N, with 1 N at 1.45 Å, 1 Si at 1.65 Å and 3 Al at 2.03 to 2.15 Å. Those two atoms are 1.65 Å apart.", "relaxation_energy_eV": {"HSE06": 1.08, "DD-r²SCAN": 1.14, "HISS": 1.18, "r²SCAN": 1.02}, "phonon_energy_meV": {"HSE06": 78, "DD-r²SCAN": 79, "HISS": 81, "r²SCAN": 78}, "Huang_Rhys_factor": {"HSE06": 13.0, "DD-r²SCAN": 14.0, "HISS": 14.0, "r²SCAN": 12.0}}], "electron_capture": {"reaction": "Si_Al–N_i(+1) + e⁻ → Si_Al–N_i(0)", "centre": "attractive", "energy_released_eV": {"HSE06": 3.86, "DD-r²SCAN": 4.42, "HISS": 4.44, "r²SCAN": 3.71}, "barrier_on_the_curves_eV": {"DD-r²SCAN": "over 2.5", "HISS": "over 2.5"}, "Marcus's_barrier_eV": {"HSE06": 1.88, "DD-r²SCAN": 2.44, "HISS": 2.31, "r²SCAN": 1.94}, "emitted_light_eV": {"HSE06": 2.78, "DD-r²SCAN": 3.28, "HISS": 3.26, "r²SCAN": 2.69}, "its_width_at_0_K_eV": {"HSE06": 0.71, "DD-r²SCAN": 0.73, "HISS": 0.75, "r²SCAN": 0.7}, "absorbed_light_that_frees_the_carrier_eV": {"HSE06": 4.88, "DD-r²SCAN": 5.51, "HISS": 5.59, "r²SCAN": 4.62}, "doubts_on_the_cross_section": "In HSE06 the capture releases over three times its relaxation energy, where one vibration gives far too little, and other routes usually take over. An attractive centre often captures much faster through its hydrogen-like states.", "direct_multiphonon_cross_section_at_300_K_cm²": {"HSE06": "under 1e-24", "DD-r²SCAN": "under 1e-24", "HISS": "under 1e-24", "r²SCAN": "under 1e-24"}, "in_HSE06": {"coupling_eV_per_u½Å": 0.0021, "coupling_taken_at": "Si_Al–N_i(0)", "Sommerfeld_factor_at_300_K": 11.0}}, "hole_capture": {"reaction": "Si_Al–N_i(0) + h⁺ → Si_Al–N_i(+1)", "centre": "neutral", "energy_released_eV": {"HSE06": 1.74, "DD-r²SCAN": 2.23, "HISS": 2.18, "r²SCAN": 1.2}, "barrier_rests_on_an_extended_curve_in": "r²SCAN", "barrier_on_the_curves_eV": {"r²SCAN": 0.03}, "Marcus's_barrier_eV": {"HSE06": 0.11, "DD-r²SCAN": 0.28, "HISS": 0.22, "r²SCAN": 0.01}, "emitted_light_eV": {"HSE06": 0.72, "DD-r²SCAN": 1.14, "HISS": 1.03, "r²SCAN": 0.28}, "its_width_at_0_K_eV": {"DD-r²SCAN": 0.69, "HISS": 0.72}, "absorbed_light_that_frees_the_carrier_eV": {"HSE06": 2.82, "DD-r²SCAN": 3.37, "HISS": 3.35, "r²SCAN": 2.22}, "doubts_on_the_cross_section": "The coupling along the line is very weak, as it is where symmetry forbids it, so other vibrations, or a band just past the edge, may carry the capture.", "direct_multiphonon_cross_section_at_300_K_cm²": {"HSE06": 2.3e-19, "DD-r²SCAN": 1.2e-20, "HISS": 4.2e-20, "r²SCAN": 1.6e-18}, "its_range_among_the_hybrids_in_decades": 1.3, "in_HSE06": {"coupling_eV_per_u½Å": 0.0009, "coupling_taken_at": "Si_Al–N_i(+1)", "Sommerfeld_factor_at_300_K": 1.0, "coefficient_at_300_K_cm³_per_s": 2.2e-12, "cross_section_cm²": {"150 K": 2.9e-19, "450 K": 2.4e-19}, "its_activation_energy_near_300_K_eV": 0.0}}, "agreement_between_methods": {"the_level_lies": {"in the gap's lower half": "HSE06, DD-r²SCAN, HISS and r²SCAN"}, "the_lower_barrier_on_the_curves_is": {"the hole's": "HSE06, DD-r²SCAN, HISS and r²SCAN"}, "the_electron's_capture_is": {"inverted": "HSE06, DD-r²SCAN, HISS and r²SCAN"}, "the_hole's_capture_is": {"inverted": "HSE06, DD-r²SCAN, HISS and r²SCAN"}, "range_of_λ_among_the_hybrids_as_percent_of_its_mean": 10}, "atoms_in_HSE06": {"orbital_that_takes_the_carrier": "By Löwdin's projections at x = 0.5 and one k-point, which can make like atoms differ, it has 43% on N1 (mostly p) and 30% on N2 (mostly p), and 2% on the half of the atoms that is furthest from the defect.", "bonds_and_near_distances_that_change_most_Å_from_+1_to_0": ["Al1–N1 2.166 → 2.027", "N2–N1 1.343 → 1.454", "N2–Al2 1.961 → 1.861", "Al2–N1 2.205 → 2.106", "N2–Al3 1.953 → 1.855", "Al3–N1 2.233 → 2.148"], "columns": "atom | place at x = 0, in Å from the defect's middle | move to x = 1, in Å | moments at x = 0 and 1, in μB | Bader charges likewise", "nearest_atoms": ["N1 | -0.74 -0.42 -0.01 | -0.01 0.00 0.08 | 0.41 0.00 | -1.27 -1.69", "Si1 | 0.74 0.42 0.01 | -0.05 -0.03 0.01 | 0.04 0.00 | 3.13 3.13", "N2 | -1.49 -0.88 -1.02 | -0.06 -0.04 -0.01 | 0.30 0.00 | -1.34 -1.64", "N3 | 1.98 -0.56 -0.71 | 0.00 0.01 0.00 | 0.01 0.00 | -2.46 -2.47", "N4 | 0.52 2.00 -0.71 | 0.01 0.00 0.00 | 0.01 0.00 | -2.46 -2.47", "N5 | 0.65 0.37 1.76 | 0.02 0.01 0.03 | 0.01 0.00 | -2.44 -2.44", "Al1 | -1.07 -0.63 2.12 | 0.00 0.00 -0.06 | 0.01 0.00 | 2.50 2.50", "Al2 | -2.83 0.25 -0.14 | 0.09 -0.03 -0.01 | 0.03 0.00 | 2.49 2.50", "Al3 | -1.20 -2.60 -0.14 | 0.02 0.09 -0.01 | 0.03 0.00 | 2.49 2.50"]}, "curves_in_HSE06": {"columns": "x | Q in u½Å | the cell's energy in eV above its own minimum, of Si_Al–N_i(+1) | of Si_Al–N_i(0). Brackets mark a point that the curve leaves out, as one charge's electrons are changing their state there or before it, and a dash one that wasn't obtained.", "points": ["-1.66 | -1.83 | 2.612 | 6.212", "-1.24 | -1.36 | 1.410 | 4.381", "-0.82 | -0.91 | 0.608 | 2.906", "-0.41 | -0.45 | 0.146 | 1.734", "0.00 | 0.00 | 0.000 | 0.879", "0.25 | 0.28 | 0.054 | 0.496", "0.50 | 0.55 | 0.211 | 0.221", "0.75 | 0.83 | 0.469 | 0.055", "1.00 | 1.10 | 0.820 | 0.000", "1.40 | 1.54 | 1.557 | 0.142", "1.82 | 2.00 | (2.514) | 0.603", "2.24 | 2.47 | – | 1.404", "2.68 | 2.96 | – | 2.605"]}, "host_crystal": {"primitive_cell_Å": ["3.1071 0.0000 0.0000", "-1.5536 2.6908 0.0000", "0.0000 0.0000 4.9789"], "supercell_matrix": [[-4, 0, 0], [1, -2, 2], [2, 5, 0]], "nearest_image_Å": 12.4, "means_over_directions_in_r²SCAN": {"optical_permittivity": 4.24, "static_permittivity": 8.23, "mean_longitudinal_optical_phonon_meV": 113}, "masses_of_one_band_and_valley_in_HSE06": {"electron": {"density_of_states": 0.3, "harmonic_mean": 0.3}, "hole": {"density_of_states": 1.6, "harmonic_mean": 0.64}}}, "run_times": ["HSE06 relaxation and search for lower electronic states in our DFT code, 3 runs (161 atoms): 16 to 22 s each on one H100.", "HSE06 in our DFT code: both charges' relaxations, the points of both curves, and the searches for lower electronic states (161 atoms): 98 s on one H100.", "HSE06 relaxation of the perfect supercell, and band edges in the primitive cell, in our DFT code (160 atoms): 16 s on one H200.", "HSE06 electron–phonon couplings with the band edges in our DFT code (161 atoms): 89 s on one H100.", "DD-r²SCAN in our DFT code: both charges' relaxations, the points of both curves, and the searches for lower electronic states (161 atoms): 145 s on one H100.", "DD-r²SCAN relaxation of the perfect supercell, and band edges in the primitive cell, in our DFT code (160 atoms): 17 s on one H200.", "HISS in our DFT code: both charges' relaxations, the points of both curves, and the searches for lower electronic states (161 atoms): 152 s on one H100.", "HISS relaxation of the perfect supercell, and band edges in the primitive cell, in our DFT code (160 atoms): 34 s on one H200.", "r²SCAN in our DFT code: both charges' relaxations, the points of both curves, and the searches for lower electronic states (161 atoms): 442 s on 32 vCPUs (AMD EPYC 9755).", "r²SCAN relaxation of the perfect supercell, and band edges in the primitive cell, in our DFT code (160 atoms): 12 s on one H200."]}